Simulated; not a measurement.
{"formula": "Sr2Au", "space_group": "Pnnm", "property": "Bader charges", "method": {"name": "r²SCAN, with Bader's analysis of the density", "program": "our DFT code", "known_error": "In our tests on over 100 crystals, our DFT code's and VASP's mean charges of an element differed by 0.01 e in the median, and by about 0.3 e at most, in perchlorates, where our DFT code's match a calculation with all the electrons."}, "notes": ["A Bader charge is not an oxidation state: in a salt it's usually smaller, and in an alloy it also counts how the atoms share the space.", "Our own script averages the atoms' charges, and gives any maximum of the density on a bond between two like atoms of a non-metal or metalloid to those atoms.", "Electrons between the atoms, as in an electride, count as an atom's unless the density has a maximum there.", "The values leave out spin–orbit coupling."], "structure": {"cell": {"a": 7.273, "b": 7.548, "c": 4.551}, "sites": [["Sr", "4g", 0.2673, 0.3262, 0], ["Au", "2a", 0, 0, 0]], "relaxed_in": "r²SCAN", "starting_structure": "a calculated one from the Alexandria database"}, "values": {"mean_charges_e": {"Sr": 1.16, "Au": -2.31}, "mean_basin_volumes_Å3": {"Sr": 30.6, "Au": 63.8}}, "ground_state": {"method": "r²SCAN", "program": "our DFT code", "energy_above_hull_meV_per_atom": 2, "magnetic_order": "none"}, "run_times": {"this_property": ["Our DFT code, r²SCAN single point with Bader charges (6 atoms, 350 k-points): 27 s on 4 vCPUs (AMD EPYC)."]}}